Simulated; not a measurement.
{"formula": "Ca2NiIO6", "space_group": "P2_1/c", "property": "electric field gradients and quadrupole couplings", "method": {"name": "r²SCAN+U (U = 2.4 eV on Ni)", "program": "our DFT code", "known_error": "In our tests on 74 crystals, none a known magnet or with a U, 83 quadrupole couplings lay typically 10% from the measured ones, but small ones can be far off, and in four salts with nearly degenerate d orbitals Fe's Mössbauer splittings were mostly 1.6 to 3 times too large."}, "notes": ["The gradients are for atoms at rest. Vzz is the tensor's principal value of largest size. A coupling is the size of eQVzz/h, for the isotope's tabulated quadrupole moment Q (Stone, IAEA, INDC(NDS)-0833, 2021). A site's number counts its element's sites in the structure's order.", "Spin–orbit coupling is left out, which can move the gradients at and beside I. In our tests it moved some heavy elements' by next to nothing, and Bi's in Bi₂Se₃ by over half.", "The gradient at Ni is less sure than the known error says. In our repeats of gradients over 0.3 × 10²¹ V/m² that passed our other checks, our DFT code's and VASP's sizes differed by over a quarter at 17 of 48 sites of Ni and 12 of 44 of Ir, against 4% of all others.", "The gradients are those of the magnetic state, whose order, uneven filling of the orbitals or slight distortion can give a site a gradient or an asymmetry that the structure's symmetry forbids. Where it makes a site's atoms differ, the largest is given. An NQR line leaves out the hyperfine field of that order, which would split it.", "The remaining notes are on the crystal's structure and ground state.", "r²SCAN+U can choose the wrong magnetic order, or give one to a crystal that really has none."], "caution": "Some of these results are doubtful; see the notes after them.", "values": {"sites": {"Ca": {"Vzz_1e21_V_per_m2": -2.35, "asymmetry": 0.26, "isotope": "43Ca", "quadrupole_coupling_size_MHz": 2.31, "highest_NQR_line_MHz": 0.492}, "Ni": {"Vzz_1e21_V_per_m2": -0.62, "asymmetry": 0.53, "isotope": "61Ni", "quadrupole_coupling_size_MHz": 2.43, "highest_NQR_line_MHz": 1.27}, "I": {"Vzz_1e21_V_per_m2": 0.83, "asymmetry": 0.58, "Vzz_axis": "at 48° to its shortest bond (to O)", "isotope": "127I", "quadrupole_coupling_size_MHz": 13.9, "highest_NQR_line_MHz": 3.93}, "O1": {"Vzz_1e21_V_per_m2": 12.5, "asymmetry": 0.04, "isotope": "17O", "quadrupole_coupling_size_MHz": 7.74, "highest_NQR_line_MHz": 2.32}, "O2": {"Vzz_1e21_V_per_m2": 12.6, "asymmetry": 0.04, "isotope": "17O", "quadrupole_coupling_size_MHz": 7.79, "highest_NQR_line_MHz": 2.34}, "O3": {"Vzz_1e21_V_per_m2": 12.5, "asymmetry": 0.11, "isotope": "17O", "quadrupole_coupling_size_MHz": 7.71, "highest_NQR_line_MHz": 2.31}}}, "structure": {"cell": {"a": 5.461, "b": 5.644, "c": 9.463, "beta": 124.67}, "sites": [["Ca", "4e", 0.233, 0.0566, 0.748], ["Ni", "2a", 0, 0, 0], ["I", "2d", 0.5, 0, 0.5], ["O", "4e", 0.1581, 0.1973, 0.4524], ["O", "4e", 0.2542, 0.7098, 0.4477], ["O", "4e", 0.3516, 0.0337, 0.2543]], "relaxed_in": "r²SCAN+U (U = 2.4 eV on Ni)", "starting_structure": "a calculated one from the Alexandria database"}, "ground_state": {"method": "r²SCAN+U", "program": "our DFT code", "energy_above_hull_meV_per_atom": 116, "magnetic_order": "ferromagnetic"}, "notes_on_the_results": {"notes": ["By Löwdin's projections, I's p orbital along the axis of Vzz holds 0.86 electrons, and the two across it 0.86 each on average. These counts move charge from anions to cations, so they compare only between sites with like neighbours, and to about 0.03 electron. In our tests an imbalance of under 0.2 electron followed the gradient poorly.", "At Ca, Ni, O1, O2 and O3, a coarser mesh of k-points may change the gradient by up to a quarter, or by 0.04 × 10²¹ V/m² where it is small.", "The remaining notes are on the crystal's structure and ground state.", "The electrons with a U may settle in several states, and this is the lowest that a search found in this cell.", "The crystal comes out as a metal with its U, which suits insulators: a U favours moments, and an order of charges or orbitals that would open a gap can be missed."]}, "run_times": {"this_property": ["Our DFT code, r²SCAN+U single point with electric field gradients, 2 runs (20 atoms, spin-polarised): 2.0 min (378 k-points) and 2.5 min (768 k-points) on 16 vCPUs (Intel Xeon).", "Our DFT code, r²SCAN+U single point (20 atoms, 378 k-points, spin-polarised): 92 s on 16 vCPUs (Intel Xeon).", "Together these used 96 vCPU-minutes."]}}